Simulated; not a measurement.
{"title": "BH₃(g) → BH₂* + H*, at the two atoms of one dimer (bare Ge and bare Ge) on Si₀.₇₅Ge₀.₂₅(001)-2×1, strained to the lattice of Si (−1.0%)", "sort": "dissociative adsorption", "process": "epitaxy on Si₀.₇₅Ge₀.₂₅ from the vapour, or its doping, pretreatment or contamination", "equation": "BH₃(g) → BH₂* + H*", "surface": "Si₀.₇₅Ge₀.₂₅(001)-2×1, strained to the lattice of Si (−1.0%): rows of dimers, eight to a cell. It is clean. The site is the two atoms of one dimer (Ge and Ge), which are bare. In the equation, * marks a group on the surface.", "molecules": ["borane"], "series": [{"series": "dissociative adsorption, as the crystal changes (reaction: BH₃(g) → BH₂* + H*; face: (001)-2×1; cover of the other sites: none; strain: that of growth on Si; at the two atoms of one dimer (bare Ge and bare Ge))", "what_changes": "the crystal", "here": "Si₀.₇₅Ge₀.₂₅"}, {"series": "dissociative adsorption, as the site's atoms change (reaction: BH₃(g) → BH₂* + H*; crystal: Si₀.₇₅Ge₀.₂₅; face: (001)-2×1; cover of the other sites: none; site: the two atoms of one dimer; strain: that of growth on Si)", "what_changes": "the site's atoms", "here": "at the two atoms of one dimer (bare Ge and bare Ge)"}, {"series": "dissociative adsorption, as the reaction changes (crystal: Si₀.₇₅Ge₀.₂₅; face: (001)-2×1; cover of the other sites: none; strain: that of growth on Si; at the two atoms of one dimer (bare Ge and bare Ge))", "what_changes": "the reaction", "here": "BH₃(g) → BH₂* + H*"}], "method": {"slab": "The slab has 7 atomic layers, and was built, before its strain, at the weighted mean of the r²SCAN+rVV10 lattice constants of Si and Ge. Its atoms are in one fixed random arrangement, apart from the site's, and other arrangements would give other values. Its lowest two layers are held, as is the underside's ending of H. The top's reconstruction and cover were chosen, and weren't tested against others. For this record DFT relaxed all but the 64 held atoms of the slab's 144 (Ge₂₉Si₈₃H₃₂), in a periodic cell of 15.37 by 15.37 Å at 90° (2.36 nm²) that is 25 Å high.", "dft": "Plane-wave PAW DFT in our DFT code, with a cutoff of 510 eV (around which the plane waves fade out), the single k-point (0.25, 0.25), Gaussian smearing of 0.02 eV and a dipole correction. Each gas is one molecule in a box, at the same cutoff. Structures were converged on r²SCAN+rVV10's own forces, to 0.03 eV/Å unless a doubt says otherwise, by our optimiser, in which a learned potential only chooses the next point. Each energy is then a single point with a search for lower electronic states, magnetic ones included. The values in HSE06-D3(BJ), rev-vdW-DF2 and RPBE are such single points on r²SCAN+rVV10's structures, and not those methods' own minima or saddles. RPBE has no dispersion term, so can put a state that dispersion binds, as it does a large adsorbed molecule, far too high.", "search": "Paths were searched with the potential PET-MAD (PET-MAD-S 1.6, learned from r²SCAN without spin), with D3(BJ) added. From 2 choices of reacting atoms it relaxed 208 poses with the bonds half made, tried to climb from 20 of them to saddles, and drove the bonds from 20 other starts, and found 16 paths, repeats included. Some of those tries were on this slab with its other bare atoms of group IV capped by H, since the potential can let them catch the fragments. A saddle from there was only a first guess on the bare slab. 3 of the lowest paths were then tried in DFT. The record gives one that runs downhill from the gas if there is one, and otherwise the lowest, preferring those without side reactions. Each saddle has a negative curvature in DFT, and was followed down on both sides. A lower path, or another reaction altogether, may exist. Any barrier between the gas and the path's start wasn't searched for in DFT. For the product, DFT also began from a like step's form, with this step's elements put in and relaxed on a learned potential.", "zero_point_terms": "They are harmonic, from the vibrations of 10 atoms at and around the reacting bonds, with all the others held. Each is for r²SCAN+rVV10's own states, and needn't suit a method whose value is between others.", "warnings": "The optimiser's points go through the program's interface for dynamics, which can warn of a trajectory's energy whenever the search jumps to an unrelated structure. A real change of electronic state at a given structure shows against its single point, and is then listed as a doubt."}, "known_errors": ["This sort of step missed our check against measurements. Against 3 measured activation energies of hydrides' and HCl's sticking on Si(001) and Ge(001), with zero-point terms added and the lowest of our mechanisms for each, r²SCAN+rVV10 was off by 0.33 eV on average (98% of their mean size), and too low in each. On the same structures the error was 0.26 eV (77%) in HSE06-D3(BJ), 0.21 eV (62%) in rev-vdW-DF2, 0.19 eV (57%) in RPBE. An apparent activation energy of sticking is only a rough measure of the saddle's energy from the gas.", "In 94 random steps of this kind, a second search with two to four times the tries found a path more than 0.1 eV lower, or one with no barrier, in 6, where barriers averaged 1.0 eV. Six slower ones hadn't ended, and neither search can find a mechanism that wasn't among its routes.", "On our structures, mostly of non-metals, VASP's single points repeated 133 of r²SCAN+rVV10's barriers to 0.008 eV on average (1% of their mean size), and 159 reaction energies to 0.012 eV (1%). A finer k-mesh moved such values by under 0.01 eV on average (under 1%), and by 0.17 eV at most.", "Energies are electronic ones, extrapolated to no smearing, with no zero-point, thermal or entropy terms and no spin–orbit coupling. They hold for this slab and coverage, and the slab's size wasn't varied for this case."], "doubts": ["Some of these results are doubtful; see the notes after them."], "reacting_bonds": {"site_and_mechanism": "BH₂ goes to a surface Ge atom and H to the other", "bonds_to_form": ["B145–Ge12", "H146–Ge11"], "bonds_to_break": ["B145–H146"]}, "outcome": "One saddle was found on the path.", "values": [{"quantity": "barrier", "definition": "The energy of the saddle less that of the path's start.", "eV": {"r²SCAN+rVV10": 0.12, "HSE06-D3(BJ)": 0.13, "rev-vdW-DF2": 0.17, "RPBE": 0.18}, "agreement": "The slab's 3 methods with dispersion span 0.05 eV, or 42% of r²SCAN+rVV10's value.", "zero_point_term_to_add_eV": {"r²SCAN+rVV10": -0.05}}, {"quantity": "saddle's energy from the gas", "definition": "The energy of the saddle less that of the reactants apart. It's negative where the saddle lies below the gas's level.", "eV": {"r²SCAN+rVV10": -1.4, "HSE06-D3(BJ)": -1.36, "rev-vdW-DF2": -1.1, "RPBE": -0.75}, "agreement": "The slab's 3 methods with dispersion agree on the sign, and span 0.30 eV, or 21% of r²SCAN+rVV10's value. RPBE, without dispersion, has the same sign as r²SCAN+rVV10.", "zero_point_term_to_add_eV": {"r²SCAN+rVV10": 0.04}}, {"quantity": "reverse barrier", "definition": "The energy of the saddle less that of the path's end.", "eV": {"r²SCAN+rVV10": 0.07, "HSE06-D3(BJ)": 0.06, "rev-vdW-DF2": 0.1, "RPBE": 0.09}, "agreement": "The slab's 3 methods with dispersion span 0.04 eV.", "zero_point_term_to_add_eV": {"r²SCAN+rVV10": -0.02}}, {"quantity": "adsorption energy", "definition": "The energy of the path's start less that of the reactants apart. It's negative where the gas binds. In that state Ge12–B145 formed already, though none of the step's bonds has parted. Only places near the reacting sites were searched.", "eV": {"r²SCAN+rVV10": -1.52, "HSE06-D3(BJ)": -1.49, "rev-vdW-DF2": -1.26, "RPBE": -0.93}, "agreement": "The slab's 3 methods with dispersion agree on the sign, and span 0.26 eV, or 17% of r²SCAN+rVV10's value. RPBE, without dispersion, has the same sign as r²SCAN+rVV10.", "zero_point_term_to_add_eV": {"r²SCAN+rVV10": 0.09}}, {"quantity": "reaction energy", "definition": "The energy of the path's end less that of the reactants apart. It's negative where the step releases energy. The product is the minimum in which this path ends, and may not be the lowest.", "eV": {"r²SCAN+rVV10": -1.46, "HSE06-D3(BJ)": -1.42, "rev-vdW-DF2": -1.2, "RPBE": -0.84}, "agreement": "The slab's 3 methods with dispersion agree on the sign, and span 0.26 eV, or 18% of r²SCAN+rVV10's value. RPBE, without dispersion, has the same sign as r²SCAN+rVV10.", "zero_point_term_to_add_eV": {"r²SCAN+rVV10": 0.06}}, {"quantity": "reaction energy to the lowest product found", "definition": "The same equation's energy, to the lowest product found, which DFT relaxed from a form that this or a like step had reached. This case's series take this value. Its route or site, before it relaxed: BH₂ goes to a surface Ge atom and H to the other. In it Ge11 is bonded to B145, Ge12, Si27 and Ge23; Ge12 is bonded to H146, Si28, Si24 and Ge11; B145 is bonded to H148, H147, Ge11, Si27 and Si15; H146 is bonded to Ge12.", "eV": {"r²SCAN+rVV10": -1.74, "HSE06-D3(BJ)": -1.64, "rev-vdW-DF2": -1.45, "RPBE": -1.03}, "agreement": "The slab's 3 methods with dispersion agree on the sign, and span 0.29 eV, or 17% of r²SCAN+rVV10's value. RPBE, without dispersion, has the same sign as r²SCAN+rVV10."}], "rate_constants": {"about": "log₁₀ of rates in s⁻¹ over one saddle at one site, by harmonic transition-state theory. Each takes its method's energies, and r²SCAN+rVV10's quantum vibrations of the atoms that the zero-point terms cover, with those under 50 cm⁻¹ raised to that. The spread is that of the methods with dispersion. It isn't the whole error, since tunnelling, other paths, anharmonic motion and the other atoms' entropy are left out. None is given where a barrier is too low for the theory, or from a molecule that the method binds by under 3kT. They haven't been checked against measurements, and aren't rates of growth or etching.", "tables": [{"of": "From the path's start over the saddle. The molecule can desorb instead, so this doesn't rank gases by how readily they react.", "rates": [{"celsius": 400, "log10_per_second": {"r²SCAN+rVV10": null, "HSE06-D3(BJ)": null, "rev-vdW-DF2": 12.0, "RPBE": 11.9}}, {"celsius": 600, "log10_per_second": {"r²SCAN+rVV10": null, "HSE06-D3(BJ)": null, "rev-vdW-DF2": 12.3, "RPBE": 12.2}}, {"celsius": 800, "log10_per_second": {"r²SCAN+rVV10": null, "HSE06-D3(BJ)": null, "rev-vdW-DF2": 12.4, "RPBE": 12.4}}]}, {"of": "Backwards from the path's end over the saddle.", "rates": [{"celsius": 400, "log10_per_second": {"r²SCAN+rVV10": null, "HSE06-D3(BJ)": null, "rev-vdW-DF2": 12.0, "RPBE": 12.1}}, {"celsius": 600, "log10_per_second": {"r²SCAN+rVV10": null, "HSE06-D3(BJ)": null, "rev-vdW-DF2": 12.2, "RPBE": 12.2}}, {"celsius": 800, "log10_per_second": {"r²SCAN+rVV10": 12.4, "HSE06-D3(BJ)": null, "rev-vdW-DF2": 12.3, "RPBE": 12.3}}, {"celsius": 1000, "log10_per_second": {"r²SCAN+rVV10": 12.5, "HSE06-D3(BJ)": 12.5, "rev-vdW-DF2": 12.3, "RPBE": 12.4}, "spread_in_decades": 0.2}]}]}, "notes": ["HSE06-D3(BJ)'s values are less sure, since the program warned of the surface before the step, the path's start, the saddle and the path's end (dispersion reference change)."], "states": {"about": "All of these are r²SCAN+rVV10's, unless a key names another method. An atom's number is its place in the cell, and a bonded neighbour is any atom within about 1.3 times the sum of the covalent radii, which at a saddle can be a mere contact. Energies count from the surface before the step, with any arriving gas far away. An imaginary wavenumber is from DFT's curvature along a direction that the optimiser's model gave, so its size is a lower limit. Stiff vibrations are the harmonic ones above 1300 cm⁻¹, of the atoms around the reacting bonds alone. Bader's charges are left out where their basins were doubtful, and on a slab with covalent bonds between like atoms, where their signs can mislead. Löwdin's are on another scale, and are too positive by the electrons that their orbitals miss, as their mean shows. A slab's gap and edges are those of the whole thin slab at its k-points, surface states and underside included, so they aren't the material's own. Those points omit Γ, so they can overstate even the slab's gap, and serve only to compare states. Where a molecule has no bound empty level, its LUMO is a state of its box. The dipole is the whole cell's, and is positive where its positive end is on top.", "in_order": [{"state": "the surface before the step", "is": "a minimum", "bonded_neighbours_Å": {"Ge11": "Si27 2.37, Ge23 2.41, Ge12 2.50", "Ge12": "Si28 2.46, Si24 2.47, Ge11 2.50"}, "loewdin_charges_e": {"Ge11": 0.2, "Ge12": -0.13, "mean of all atoms": 0.04}, "gap_eV": {"r²SCAN+rVV10": 0.71, "HSE06-D3(BJ)": 1.09}, "band_edges_from_the_vacuum_eV": {"r²SCAN+rVV10": {"highest_filled": -5.32, "lowest_empty": -4.61}, "HSE06-D3(BJ)": {"highest_filled": -5.47, "lowest_empty": -4.38}}, "dipole_e_Å": -0.24}, {"state": "the arriving gas", "is": "a molecule of BH₃", "lengths_Å": {"B145–H146": 1.19}, "stiff_vibrations_per_cm": [2560, 2691, 2692], "bonded_neighbours_Å": {"B145": "H147 1.19, H148 1.19, H146 1.19", "H146": "B145 1.19"}, "loewdin_charges_e": {"B145": 0.02, "H146": 0.06, "mean of all atoms": 0.05}, "homo_lumo_gap_eV": {"r²SCAN+rVV10": 6.27, "HSE06-D3(BJ)": 7.17}}, {"state": "the path's start", "is": "a minimum", "energy_eV": -1.52, "lengths_Å": {"B145–Ge12": 2.12, "H146–Ge11": 1.7, "B145–H146": 1.37}, "stiff_vibrations_per_cm": [1448, 1559, 2541, 2648], "bonded_neighbours_Å": {"Ge11": "H146 1.70, B145 2.33, Si27 2.38, Ge23 2.43, Ge12 2.54", "Ge12": "B145 2.12, Si28 2.39, Si24 2.39, Ge11 2.54", "B145": "H147 1.19, H148 1.19, H146 1.37, Ge12 2.12, Ge11 2.33", "H146": "B145 1.37, Ge11 1.70"}, "loewdin_charges_e": {"Ge11": 0.24, "Ge12": 0.06, "B145": -0.43, "H146": 0.1, "mean of all atoms": 0.04}, "gap_eV": {"r²SCAN+rVV10": 0.74, "HSE06-D3(BJ)": 1.12}, "dipole_e_Å": -0.33, "other_bonds_since_the_reactants": "Ge11–B145 formed"}, {"state": "the saddle", "is": "a saddle", "energy_eV": -1.4, "lengths_Å": {"B145–Ge12": 2.02, "H146–Ge11": 1.57, "B145–H146": 1.91}, "angles_deg": {"H146–B145–Ge12": 109, "B145–H146–Ge11": 90}, "imaginary_wavenumber_per_cm": 371, "stiff_vibrations_per_cm": [1915, 2573, 2686], "bonded_neighbours_Å": {"Ge11": "H146 1.57, Si27 2.38, Ge23 2.43, Ge12 2.59, B145 2.48", "Ge12": "B145 2.02, Si28 2.38, Si24 2.39, Ge11 2.59", "B145": "H147 1.19, H148 1.19, Ge12 2.02, Ge11 2.48", "H146": "Ge11 1.57"}, "loewdin_charges_e": {"Ge11": 0.14, "Ge12": 0.1, "B145": -0.31, "H146": 0.05, "mean of all atoms": 0.04}, "gap_eV": {"r²SCAN+rVV10": 0.74, "HSE06-D3(BJ)": 1.12}, "dipole_e_Å": -0.3}, {"state": "the path's end", "is": "a minimum", "energy_eV": -1.46, "lengths_Å": {"B145–Ge12": 1.97, "H146–Ge11": 1.54, "B145–H146": 2.71}, "stiff_vibrations_per_cm": [2026, 2548, 2651], "bonded_neighbours_Å": {"Ge11": "H146 1.54, B145 2.31, Si27 2.38, Ge23 2.43, Ge12 2.89", "Ge12": "B145 1.97, Si28 2.39, Si24 2.39, Ge11 2.89", "B145": "H147 1.19, H148 1.19, Ge12 1.97, Ge11 2.31", "H146": "Ge11 1.54"}, "loewdin_charges_e": {"Ge11": 0.18, "Ge12": 0.29, "B145": -0.47, "H146": 0.01, "mean of all atoms": 0.04}, "gap_eV": {"r²SCAN+rVV10": 0.73, "HSE06-D3(BJ)": 1.11}, "dipole_e_Å": -0.37, "other_bonds_since_the_reactants": "Ge11–B145 formed"}]}, "structures": {"about": "Positions in Å of the reacting groups and the atoms that hold them, with the vacuum along +z. The slab is periodic in its plane, so two bonded atoms may be printed a cell apart. The minima and saddles are r²SCAN+rVV10's.", "the path's start": "Ge11 8.52 7.74 14.93; Ge12 11.02 7.69 15.32; Ge23 7.81 5.61 14.01; Si24 11.42 5.77 13.94; Si27 7.86 9.80 13.95; Si28 11.43 9.58 13.92; B145 9.67 7.72 16.95; H146 8.34 7.76 16.62; H147 9.77 8.77 17.51; H148 9.71 6.67 17.52", "the saddle": "Ge11 8.39 7.74 15.08; Ge12 10.97 7.69 15.24; Ge23 7.82 5.64 14.01; Si24 11.42 5.75 13.92; Si27 7.87 9.77 13.95; Si28 11.43 9.60 13.90; B145 9.96 7.73 16.99; H146 8.08 7.76 16.62; H147 9.85 8.79 17.53; H148 9.81 6.68 17.55", "the path's end": "Ge11 8.12 7.75 15.27; Ge12 11.01 7.68 15.26; Ge23 7.80 5.71 14.01; Si24 11.44 5.75 13.91; Si27 7.84 9.71 13.96; Si28 11.44 9.60 13.90; B145 9.82 7.71 16.83; H146 7.14 7.77 16.46; H147 9.68 8.76 17.37; H148 9.63 6.67 17.38"}, "notes_on_the_results": {"doubts": ["The program warned of the lowest product in HSE06-D3(BJ) (dispersion reference change)."]}, "run_times": ["relaxations with the learned potential PET-MAD and D3(BJ) (144 atoms): 39 s on 8 vCPUs (AMD EPYC).", "r²SCAN+rVV10 relaxation in our DFT code, with the learned potential PET-MAD choosing the steps, 8 runs (144 to 148 atoms): 60 to 476 s each on 16 vCPUs (AMD EPYC, AMD EPYC 9755).", "r²SCAN+rVV10 single point in our DFT code, with a search for lower electronic states, 11 runs (144 to 148 atoms): 194 to 479 s each on 16 vCPUs (AMD EPYC, AMD EPYC 9755).", "search for the step's paths with the learned potential PET-MAD and D3(BJ), 2 runs (148 to 162 atoms): 3,152 to 4,753 s each on 16 vCPUs (AMD EPYC).", "r²SCAN+rVV10 relaxation of a molecule in our DFT code, with the learned potential PET-MAD choosing the steps (4 atoms): 18 s on 8 vCPUs (AMD EPYC).", "r²SCAN+rVV10 single point of a molecule in our DFT code, with a search for lower electronic states (4 atoms): 20 s on 8 vCPUs (AMD EPYC).", "r²SCAN+rVV10 search for saddles and their ends in our DFT code, with the learned potential PET-MAD choosing the steps (148 atoms): 1,128 s on 16 vCPUs (AMD EPYC).", "rev-vdW-DF2 single point in our DFT code, with a search for lower electronic states, 2 runs (144 to 148 atoms): 107 to 203 s each on 16 vCPUs (AMD EPYC, AMD EPYC 9755).", "RPBE single point in our DFT code, with a search for lower electronic states, 2 runs (144 to 148 atoms): 88 to 172 s each on 16 vCPUs (AMD EPYC, AMD EPYC 9755).", "HSE06-D3(BJ) single point in our DFT code, with a search for lower electronic states (148 atoms): 28 s on one H100.", "rev-vdW-DF2 single point of a molecule in our DFT code, with a search for lower electronic states (4 atoms): 9 s on 8 vCPUs (AMD EPYC).", "RPBE single point of a molecule in our DFT code, with a search for lower electronic states (4 atoms): 6 s on 8 vCPUs (AMD EPYC).", "HSE06-D3(BJ) single point of a molecule in our DFT code, with a search for lower electronic states (4 atoms): 12 s on 8 vCPUs (AMD EPYC).", "HSE06-D3(BJ) single point in our DFT code, with a search for lower electronic states (144 atoms): 26 s on one H200.", "rev-vdW-DF2 single points on 3 structures in our DFT code, with a search for lower electronic states (148 atoms): 463 s on 16 vCPUs (AMD EPYC).", "RPBE single points on 3 structures in our DFT code, with a search for lower electronic states (148 atoms): 309 s on 16 vCPUs (AMD EPYC).", "HSE06-D3(BJ) single points on 3 structures in our DFT code, with a search for lower electronic states (148 atoms): 106 s on one H200.", "r²SCAN+rVV10 force constants by finite differences in our DFT code, 4 runs (144 to 148 atoms): 684 to 1,333 s each on 16 vCPUs (AMD EPYC).", "r²SCAN+rVV10 force constants by finite differences in our DFT code (4 atoms): 39 s on 8 vCPUs (AMD EPYC)."]}